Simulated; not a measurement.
{"formula": "Ca3Ir2Si4", "space_group": "C2/m", "property": "electric field gradients and quadrupole couplings", "method": {"name": "r²SCAN", "program": "dft", "known_error": "These runs use's own PAW data, which differ from the ground state's."}, "notes": ["The gradients are for atoms at rest. Vzz is the tensor's principal value of largest size. A coupling is the size of eQVzz/h, for the isotope's tabulated quadrupole moment Q (Stone, IAEA, INDC(NDS)-0833, 2021). A site's number counts its element's sites in the structure's order.", "Spin–orbit coupling is left out, which can move the gradients at and beside Ir. In our tests it moved some heavy elements' by next to nothing, and Bi's in Bi₂Se₃ by over half."], "caution": "Some of these results are doubtful; see the notes after them.", "structure": {"cell": {"a": 11.078, "b": 4.142, "c": 8.019, "beta": 106.98}, "sites": [["Ca", "2a", 0, 0, 0], ["Ca", "4i", 0.3933, 0, 0.3068], ["Ir", "4i", 0.307, 0, 0.6424], ["Si", "4i", 0.111, 0, 0.409], ["Si", "4i", 0.2715, 0, 0.9197]], "relaxed_in": "r²SCAN", "starting_structure": "a calculated one from the Alexandria database"}, "values": {"sites": {"Ca1": {"Vzz_1e21_V_per_m2": -0.79, "asymmetry": 0.75, "isotope": "43Ca", "quadrupole_coupling_size_MHz": 0.777, "highest_NQR_line_MHz": 0.156}, "Ca2": {"Vzz_1e21_V_per_m2": -1.31, "asymmetry": 0.54, "isotope": "43Ca", "quadrupole_coupling_size_MHz": 1.3, "highest_NQR_line_MHz": 0.269}, "Ir": {"Vzz_1e21_V_per_m2": -12.9, "asymmetry": 0.67, "Vzz_axis": "at 64° to its shortest bond (to Si)", "isotope": "191Ir", "quadrupole_coupling_size_MHz": 254, "highest_NQR_line_MHz": 136}, "Si1": {"Vzz_1e21_V_per_m2": 4.55, "asymmetry": 0.84}, "Si2": {"Vzz_1e21_V_per_m2": -4.05, "asymmetry": 0.73}}}, "ground_state": {"method": "r²SCAN", "program": "dft", "energy_above_hull_meV_per_atom": 68, "magnetic_order": "none"}, "notes_on_the_results": {"notes": ["By Löwdin's projections in the DFT code, Ir's d orbitals hold 8.14 electrons, and dxy + dx²−y² − (dxz + dyz)/2 − dz² is −0.11, with z along the axis of Vzz. These counts move charge from anions to cations, so they compare only between sites with like neighbours, and to about 0.03 electron. A positive imbalance makes Vzz more positive, but uneven p orbitals, which aren't counted, often outweigh it.", "The gradient at Ir is less sure than the known error says.", "At Ca1, Ca2, Si1 and Si2, a coarser mesh of k-points may change the gradient by up to a quarter, or by 0.04 × 10²¹ V/m² where it is small.", "Where the asymmetry is near 1, Vzz's sign and axis say little."]}, "run_times": {"this_property": ["r²SCAN single point with electric field gradients (9 atoms, 2,400 k-points): 70 s on 16 vCPUs (Intel Xeon).", "r²SCAN single point with electric field gradients on a coarser k-mesh as a check (9 atoms, 1,296 k-points): 66 s on 4 vCPUs (Intel Xeon).", "r²SCAN single point (9 atoms, 576 k-points): 11 s on 16 vCPUs (AMD EPYC).", "Together these used 26 vCPU-minutes."]}}